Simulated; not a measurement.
{"formula": "Zn2TeSe", "space_group": "I-42d", "property": "point defect", "of": {"defect": "Se vacancy"}, "method": {"name": "HSE06 supercell at one k-point, with the atoms held where r²SCAN+rVV10 left them after a search in PBEsol, and corrected for its size", "program": "VASP 6.6.1, with our DFT code for the band gap and the permittivities, and pydefect 0.10.1 for the correction", "known_error": "Seven anion vacancies' levels were 0.5 eV from measured ones on average."}, "notes": ["Charges from +2 to −2 were calculated, in a supercell of 48 atoms whose images lie 11.0 Å apart. There, at one mean-value k-point, away from Γ, VASP relaxed 13 defect structures with PBEsol, and then, with r²SCAN+rVV10, the best at each charge that the defect held. A relaxation stops, often at its first step in the second functional, once it is predicted to gain under 4 meV more in the first or 8 meV in the second, and that gain is counted. One that runs out of steps may have up to 50 meV left. The size correction (after Kumagai and Oba) uses a static permittivity of 10.0.", "The remaining notes are on the crystal's structure and ground state.", "The gap in r²SCAN+rVV10 is typically 20 to 30% too narrow, by our tests.", "With spin–orbit coupling a gap in r²SCAN+rVV10 is usually too narrow, so it needn't be nearer the real one than the gap without."], "structure": {"cell": {"a": 5.861, "c": 11.712}, "sites": [["Zn", "8d", 0.274, 0.25, 0.125], ["Te", "4a", 0, 0, 0], ["Se", "4b", 0, 0, 0.5]], "relaxed_in": "r²SCAN+rVV10", "starting_structure": "a calculated one from the Alexandria database"}, "values": {"host_band_gap_eV": 2.28, "stable_charges": [2, 0, -2], "further_charges_may_be_stable": true, "transition_levels": [{"charges": "+2/0", "above_valence_band_eV": 1.03, "below_conduction_band_eV": 1.25}, {"charges": "0/-2", "above_valence_band_eV": 1.86, "below_conduction_band_eV": 0.43}]}, "ground_state": {"method": "r²SCAN+rVV10", "program": "our DFT code", "energy_above_hull_meV_per_atom": 14, "magnetic_order": "none"}, "notes_on_the_results": {"notes": ["VASP then ran HSE06 on five of the defect's structures and on the perfect cell, with the atoms held. Those are the states that were stable in r²SCAN or might become so, and the hybrid hasn't tested any other charge. The valence-band top is the perfect cell's highest level, moved by r²SCAN's step from its k-point to the true top, and the gap of 2.3 eV is HSE06's by our DFT code. These values leave out spin–orbit coupling, which narrows the ground state's gap by 0.19 eV.", "As the Fermi level rises through the gap, the defect's charge goes from +2 to 0, then −2. (+2/0) lies 1.03 eV above the valence-band top and 1.25 eV below the conduction-band bottom. It takes more than one electron at once (negative U), and there the charge +1 lies 0.45 eV higher. (0/−2) lies 1.86 eV above the valence-band top and 0.43 eV below the conduction-band bottom. It takes more than one electron at once, but there the charge −1 lies 0.07 eV higher, so near that a negative U isn't shown.", "Counting from the valence-band top, the study from r²SCAN+rVV10's energies, in the same gap, has (+2/0) at 0.90 eV; (0/−2) at 1.70 eV.", "At a charge of +2, its 4 nearest Zn (at first 2.46 Å away) move about 0.65 Å outwards. At a charge of 0, its 4 nearest Zn (at first 2.46 Å away) move by up to 0.5 Å outwards and 0.6 Å inwards. At a charge of −2, its 4 nearest Zn (at first 2.46 Å away) move about 0.5 Å inwards.", "The remaining notes are on the crystal's structure and ground state.", "An estimate puts this formula's other structure higher. It rests on a stored DFT result in our DFT code's r²SCAN, shifted by a fit to the scale of our DFT code's r²SCAN+rVV10. Only the shift depends on a structure that a learned potential relaxed."]}, "run_times": {"this_property": ["Our DFT code, r²SCAN single point, 2 runs (8 atoms): 8 s (75 k-points) and 12 s (200 k-points) on 4 vCPUs (AMD EPYC).", "Our DFT code, r²SCAN single point with band energies, 3 runs (8 atoms): from 9 s (75 k-points, bands at 13 k-points) to 35 s (75 k-points, bands at 49 k-points) on 4 vCPUs, summing to 61 s.", "Our DFT code, HSE06 single point with band energies (8 atoms, 75 k-points, bands at 1 k-point): 37 s on 16 vCPUs (AMD EPYC).", "Our DFT code, r²SCAN DFPT Γ-point phonons, permittivity and Born charges with their ground state (8 atoms, 75 k-points, 7×7×7 k-mesh for the density and further k-points of its own for the field's response): 44 s on 16 vCPUs (AMD EPYC).", "pydefect, finite-size charge corrections, 18 runs: 2 to 3 s each on 4 vCPUs, summing to 45 s.", "Its runs, timed or not, include those on the perfect crystal, and the semilocal search for the defect's structures."]}}